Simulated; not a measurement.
{"series": "Knocking atoms off bare α-quartz SiO₂(0001), closed by siloxane bridges, then modified (added HCl: 1 in the cell, or 0.7 per nm²), along the normal", "what_changes": "the kicked atoms", "about": "These values are gathered from the members' own records, and the series may have further members that aren't given here. A pair of members is compared in the methods that have both. The methods disagree on it if two put it in opposite orders, each by more than any stated margin, and it's otherwise too close to tell if one is within that margin. Signs are counted likewise. A percentage is null where the mean size is within the margin. Agreement between methods doesn't show that they're right.", "quantities": [{"quantity": "the least kick that takes it off, in eV", "methods_and_checks": ["Molecular dynamics in r²SCAN in VASP, on few k-points, with each threshold found to within 3%. Where surfaces are compared, each has one site, chosen for its few bonds to the host, and beside a foreign atom if any is. It needn't be the easiest site. A group's atoms all get the same velocity, and the threshold for a recoil of just one of them could be quite different. A sample was searched again in other functionals. Three thresholds in r²SCAN were checked against electron-beam damage. A threshold's largest part is the energy to free an atom, which was checked by 24 elements' cohesive energies, without zero-point or spin–orbit terms. In r²SCAN those are a mean of 0.36 eV (6%) off, and the differences between elements 0.51 eV (25%), of which 94% have the right sign. The three thresholds meet the marks that were set beforehand, and those differences miss theirs, of 20%. Neither check has a surface of this sort, so it's unchecked."], "members": [{"member": "Cl from atom 127, with 1 bond to Si", "r²SCAN": 5.99}, {"member": "SiCl from atom 114, with 3 bonds to O", "note": "A weaker kick tears the group apart, so this doesn't show how strongly its leading atom is held. Its own record lists doubts.", "r²SCAN": 35.6}]}, {"quantity": "the frozen removal energy, in eV", "methods_and_checks": ["In VASP, on few k-points. The energy to take the kicked atoms far away with every atom frozen, theirs and the slab's, as single points on the r²SCAN structure. The slab and the free atoms are each neutral, and each the lowest that a few starting spins led to. The other methods start from r²SCAN's electronic states, and only rVV10 has long-range dispersion. Nothing relaxes, so it's more than a desorption energy. It can't be measured."], "members": [{"member": "Cl from atom 127, with 1 bond to Si", "r²SCAN": 5.01, "r²SCAN+rVV10": 5.09, "PBEsol": 5.26, "RPBE": 4.74, "HSE06": 5.01}, {"member": "SiCl from atom 114, with 3 bonds to O", "note": "Its own record lists doubts.", "r²SCAN": 15.63, "r²SCAN+rVV10": 15.82, "PBEsol": 15.8, "RPBE": 14.26, "HSE06": 15.54}], "agreement": {"margin": 0.1, "all methods": {"on_each_member's_sign": {"agree": 2, "disagree": 0}, "on_each_pair's_order": {"agree": 1, "disagree": 0}}, "r²SCAN+rVV10 against r²SCAN": {"on_each_member's_sign": {"agree": 2, "disagree": 0}, "on_each_pair's_order": {"agree": 1, "disagree": 0}, "mean_difference": 0.135, "mean_absolute_difference_as_percent_of_the_mean_size": 1.3, "mean_absolute_difference_in_changes_between_members_as_percent_of_their_mean_size": 1.0}, "PBEsol against r²SCAN": {"on_each_member's_sign": {"agree": 2, "disagree": 0}, "on_each_pair's_order": {"agree": 1, "disagree": 0}, "mean_difference": 0.21, "mean_absolute_difference_as_percent_of_the_mean_size": 2.0, "mean_absolute_difference_in_changes_between_members_as_percent_of_their_mean_size": 0.8}, "RPBE against r²SCAN": {"on_each_member's_sign": {"agree": 2, "disagree": 0}, "on_each_pair's_order": {"agree": 1, "disagree": 0}, "mean_difference": -0.82, "mean_absolute_difference_as_percent_of_the_mean_size": 7.9, "mean_absolute_difference_in_changes_between_members_as_percent_of_their_mean_size": 10.4}, "HSE06 against r²SCAN": {"on_each_member's_sign": {"agree": 2, "disagree": 0}, "on_each_pair's_order": {"agree": 1, "disagree": 0}, "mean_difference": -0.045, "mean_absolute_difference_as_percent_of_the_mean_size": 0.4, "mean_absolute_difference_in_changes_between_members_as_percent_of_their_mean_size": 0.8}}}]}